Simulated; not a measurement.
{"material": "amorphous SiO₂/largely crystalline HfO₂ with an oxide layer of 50% P and 50% Tc", "family": "dipole layers between amorphous silica and largely crystalline hafnia", "design": {"dopant": "P", "codopant": "Tc", "share": 50}, "added_cations_1e14_per_cm2": {"P": 3.63, "Tc": 3.63}, "method": "Learned potentials made this structure. NEP89 quenched the two films, and PET-MAD relaxed them, and then, with every mass set to 25 u, melted the middle of the stack at 5000 K, held it at 3200 K for 4.5 ps, cooled it to 1400 K in 9 ps and then to 100 K, and relaxed it. r²SCAN at 500 eV (PAW, Γ point, dipole correction) then relaxed it for up to 12 steps, towards 0.12 eV/Å. Atoms tagged 0 stayed where the potentials put them, and those tagged 2 moved as one body. The undoped stacks' and crystalline oxides' values were calculated beforehand in the DFT code, with the same PAW files. A threshold shift is the vacuum step of a blank, which is the same stack with a layer of HfO₂, less this stack's. In trials with P alone, no chain of bonds joined the silica to the hafnia in 3 of 16 cells. The shift of such a cell is that of two separate faces with the oxide between them, and not of a bonded gate stack. In trials with Tc alone, no chain of bonds joined the silica to the hafnia in 8 of 11 cells. The shift of such a cell is that of two separate faces with the oxide between them, and not of a bonded gate stack.", "check_against_measurements": "This method missed its check: for six elements, differences between mean shifts were 0.32 V off, where 0.25 was allowed and predicting no change gives 0.44. That supports a large change's direction, and not its size. The other quantities are unchecked. No measured shift was compared for P. No measured shift was compared for Tc.", "limits": "There is no silicon channel, gate metal or fixed charge, and the layer was put at the interface by hand. The potentials have no explicit long-range electrostatics. PET-MAD's energies favour large dipoles more than r²SCAN's do, so it probably exaggerates differences between layers. The slab's free faces can set its gap. The melt's height is fixed by an assumed volume for each oxide, which the added thickness mostly repeats.", "note": "This is one small glass. Its step scatters from glass to glass by 0.6 to 1.2 V, depending on the layer, so only the mean of many is a prediction. A state's shares are as the DFT code divides it among the atoms, and another division would give other shares.", "zero_of_the_shifts": "The blank only adds HfO₂ to HfO₂, which should shift nothing, yet its vacuum step lies 0.26 ± 0.05 V from that of the stack with no layer, for an unknown cause. So the zero of these shifts is unsure by about that much, and those from the blank were mostly more negative than the measured ones.", "r2SCAN": {"vacuum_step_hafnia_less_silica_eV": -1.917, "slab_gap_eV": 1.567, "highest_filled_state_shares": {"O": 0.95, "Si": 0.0, "Hf": 0.05, "Tc": 0.0, "P": 0.0}, "lowest_empty_state_shares": {"O": 0.48, "Si": 0.0, "Hf": 0.0, "Tc": 0.5, "P": 0.01}, "threshold_shift_V": 0.056, "largest_force_left_eV_per_angstrom": 0.586, "dopants": {"P": {"effective_coordination_number": 3.84, "oxygen_bond_angstrom": 1.54, "share_of_its_oxygens_on_Si": 0.0, "share_of_its_oxygens_on_Hf": 0.43}, "Tc": {"effective_coordination_number": 3.86, "oxygen_bond_angstrom": 1.726, "share_of_its_oxygens_on_Si": 0.0, "share_of_its_oxygens_on_Hf": 0.29}}, "Si_O_Si_bridges": 48, "oxygens_on_one_Si": 0, "O_O_bonds": 0}, "structure_from_the_learned_potentials": {"cell_angstrom": [10.5, 10.5, 31.0], "elements": "O O O O Si O Si O O O O O Si O O Si Si Si O Si Si O O O Si O Si O O Si O O O Si O O O O O Si Si O O Si O O O O O Si Si O O O O O O Si Si O Si O O O Si Si O O Si O O Si O Hf Hf O O O O O O O O O O O O Hf O O Hf Hf O O O Hf Hf O O Hf O Hf Hf O Hf Hf Hf Hf O O Hf O Hf O O O O O O O O O O Hf O O O O Hf Hf Hf Hf O O O O Hf O Hf O O Hf O O O O O O O Tc O O O O O P O O O Tc O O O O O O Tc P O O P O P Tc O O", "tags": "01001111001000010100011011110001001000001110110010001011111100011010110121211222221112211222122211121112112111222212111121112122211212222221211111111111111111111111111111111111", "positions_angstrom": [[7.958, 3.794, 7.476], [6.061, 8.444, 9.875], [5.118, 6.359, 5.176], [9.864, 5.05, 5.925], [2.889, 9.716, 9.399], [0.907, 2.88, 9.682], [3.482, 4.257, 10.73], [6.217, 10.042, 11.875], [9.252, 0.925, 7.628], [0.346, 1.408, 5.495], [4.954, 4.205, 11.392], [6.62, 9.999, 7.49], [1.799, 3.466, 8.439], [5.679, 4.941, 7.265], [5.818, 0.955, 5.317], [0.234, 7.69, 11.871], [1.825, 1.175, 6.172], [5.944, 8.458, 11.515], [1.164, 7.209, 6.383], [4.845, 2.131, 5.868], [5.746, 4.946, 5.632], [6.54, 3.633, 9.525], [6.697, 2.222, 11.691], [1.703, 10.051, 6.178], [1.688, 1.929, 10.777], [4.576, 7.75, 12.094], [8.103, 6.36, 11.612], [7.509, 4.838, 11.747], [5.318, 7.782, 7.506], [0.31, 5.913, 6.957], [3.46, 8.271, 5.831], [2.693, 3.022, 11.482], [8.858, 8.914, 8.657], [5.643, 9.071, 8.439], [2.877, 8.634, 10.574], [2.117, 8.838, 8.256], [7.311, 4.863, 5.168], [4.976, 3.59, 5.116], [1.847, 2.175, 7.46], [2.095, 8.552, 6.658], [9.406, 7.489, 9.224], [10.455, 9.23, 12.308], [7.589, 0.546, 9.788], [9.296, 1.217, 5.998], [9.555, 6.642, 12.346], [3.238, 3.896, 9.133], [4.357, 10.012, 8.757], [9.771, 6.56, 7.982], [8.285, 6.644, 10.024], [6.4, 3.652, 7.949], [5.002, 7.804, 5.906], [8.697, 2.614, 5.422], [0.171, 7.66, 10.234], [8.28, 0.032, 5.449], [10.111, 0.14, 10.026], [8.657, 0.592, 12.197], [3.08, 5.834, 10.894], [8.904, 0.025, 8.946], [7.251, 0.724, 11.393], [1.722, 7.313, 12.425], [6.719, 10.214, 5.853], [3.318, 1.574, 5.594], [5.481, 2.404, 7.378], [0.75, 1.307, 11.947], [10.124, 0.173, 11.658], [8.514, 4.124, 5.98], [2.394, 0.66, 9.98], [6.064, 8.851, 5.228], [6.469, 3.73, 11.128], [7.097, 7.511, 12.147], [1.253, 4.799, 7.69], [3.095, 7.345, 11.519], [6.354, 2.4, 24.06], [8.931, 9.442, 21.693], [7.818, 2.398, 25.453], [10.481, 9.455, 20.323], [4.977, 7.623, 22.293], [1.1, 5.9, 24.064], [1.101, 9.405, 24.06], [1.103, 2.404, 24.07], [9.076, 9.414, 23.863], [3.865, 7.654, 25.819], [7.766, 0.832, 21.49], [2.426, 7.749, 22.008], [1.754, 0.266, 18.385], [6.671, 4.146, 25.882], [3.828, 9.415, 23.864], [1.02, 0.718, 20.325], [0.075, 2.473, 20.408], [3.863, 4.152, 25.83], [5.241, 7.649, 24.354], [7.823, 5.897, 25.452], [2.658, 9.045, 19.804], [1.426, 7.653, 25.872], [9.079, 2.401, 23.871], [5.235, 0.651, 24.352], [6.163, 4.304, 20.324], [7.602, 9.277, 20.143], [3.459, 2.782, 17.286], [10.485, 0.653, 24.355], [4.989, 0.586, 22.175], [6.384, 7.619, 20.616], [3.663, 9.345, 21.797], [6.676, 7.648, 25.878], [3.622, 5.903, 21.751], [6.178, 0.36, 20.222], [7.823, 9.402, 25.449], [3.878, 2.373, 21.668], [10.213, 0.667, 22.204], [2.244, 6.002, 20.274], [2.573, 5.9, 25.449], [6.35, 9.4, 24.064], [2.572, 2.402, 25.458], [9.11, 4.152, 25.826], [2.49, 4.002, 21.827], [1.419, 0.65, 25.882], [2.485, 0.6, 21.676], [2.604, 7.273, 15.525], [8.394, 2.737, 16.692], [7.676, 4.044, 21.817], [9.11, 0.65, 25.828], [10.236, 7.674, 22.176], [5.569, 2.307, 20.427], [8.821, 5.873, 21.772], [6.668, 0.651, 25.878], [5.249, 3.079, 15.2], [3.861, 0.653, 25.826], [1.422, 4.154, 25.884], [10.488, 7.653, 24.35], [8.973, 2.448, 21.759], [1.011, 7.613, 20.516], [10.487, 4.15, 24.358], [7.75, 7.653, 22.094], [9.078, 5.903, 23.866], [9.115, 7.654, 25.82], [3.83, 5.898, 23.866], [2.572, 9.405, 25.448], [3.828, 2.405, 23.872], [5.235, 4.147, 24.358], [10.211, 4.212, 22.239], [6.352, 5.896, 24.067], [1.008, 4.362, 20.524], [7.229, 6.038, 16.014], [10.244, 5.941, 20.327], [2.508, 3.104, 14.754], [10.29, 6.503, 15.724], [5.071, 6.051, 20.385], [9.017, 6.211, 17.947], [9.724, 0.981, 18.352], [7.315, 6.067, 17.674], [2.787, 2.173, 19.787], [3.91, 5.352, 14.448], [6.45, 7.43, 18.311], [0.956, 8.978, 16.005], [6.934, 0.87, 18.268], [3.054, 3.292, 18.702], [8.18, 2.977, 19.542], [5.113, 9.196, 20.428], [1.69, 3.976, 18.585], [3.78, 3.738, 15.612], [6.566, 4.558, 18.185], [3.087, 8.888, 17.326], [3.735, 5.354, 16.748], [8.905, 8.648, 16.919], [7.543, 5.925, 20.182], [4.971, 4.161, 22.162], [10.304, 7.727, 16.861], [2.51, 8.847, 15.83], [5.086, 7.361, 15.686], [4.305, 0.174, 18.657], [3.976, 6.43, 15.596], [0.745, 7.52, 18.318], [3.021, 9.924, 18.531], [8.327, 1.913, 18.147], [3.098, 9.777, 14.891], [4.167, 4.093, 19.308]]}, "structure_after_r2SCAN": {"cell_angstrom": [10.5, 10.5, 31.0], "elements": "O O O O Si O Si O O O O O Si O O Si Si Si O Si Si O O O Si O Si O O Si O O O Si O O O O O Si Si O O Si O O O O O Si Si O O O O O O Si Si O Si O O O Si Si O O Si O O Si O Hf Hf O O O O O O O O O O O O Hf O O Hf Hf O O O Hf Hf O O Hf O Hf Hf O Hf Hf Hf Hf O O Hf O Hf O O O O O O O O O O Hf O O O O Hf Hf Hf Hf O O O O Hf O Hf O O Hf O O O O O O O Tc O O O O O P O O O Tc O O O O O O Tc P O O P O P Tc O O", "tags": "01001111001000010100011011110001001000001110110010001011111100011010110121211222221112211222122211121112112111222212111121112122211212222221211111111111111111111111111111111111", "positions_angstrom": [[7.958, 3.794, 7.476], [6.076, 8.455, 9.87], [5.118, 6.359, 5.176], [9.864, 5.05, 5.925], [2.884, 9.733, 9.388], [0.902, 2.89, 9.684], [3.476, 4.27, 10.715], [6.217, 10.052, 11.87], [9.252, 0.925, 7.628], [0.346, 1.408, 5.495], [4.946, 4.216, 11.38], [6.62, 9.999, 7.49], [1.799, 3.466, 8.439], [5.679, 4.941, 7.265], [5.818, 0.955, 5.317], [0.223, 7.689, 11.86], [1.825, 1.175, 6.172], [5.944, 8.469, 11.505], [1.164, 7.209, 6.383], [4.845, 2.131, 5.868], [5.746, 4.946, 5.632], [6.541, 3.644, 9.523], [6.688, 2.23, 11.681], [1.703, 10.051, 6.178], [1.69, 1.938, 10.773], [4.568, 7.742, 12.038], [8.095, 6.366, 11.605], [7.492, 4.848, 11.752], [5.318, 7.782, 7.506], [0.31, 5.913, 6.957], [3.46, 8.271, 5.831], [2.684, 3.042, 11.482], [8.858, 8.914, 8.657], [5.643, 9.071, 8.439], [2.843, 8.67, 10.578], [2.117, 8.838, 8.256], [7.311, 4.863, 5.168], [4.976, 3.59, 5.116], [1.847, 2.175, 7.46], [2.095, 8.552, 6.658], [9.398, 7.487, 9.219], [10.438, 9.228, 12.313], [7.593, 0.548, 9.787], [9.296, 1.217, 5.998], [9.55, 6.637, 12.332], [3.24, 3.886, 9.127], [4.357, 10.012, 8.757], [9.771, 6.56, 7.982], [8.278, 6.643, 10.019], [6.4, 3.652, 7.949], [5.002, 7.804, 5.906], [8.697, 2.614, 5.422], [0.161, 7.669, 10.229], [8.28, 0.032, 5.449], [10.113, 0.137, 10.025], [8.659, 0.612, 12.186], [3.064, 5.847, 10.849], [8.903, 0.024, 8.943], [7.247, 0.733, 11.385], [1.718, 7.317, 12.404], [6.719, 10.214, 5.853], [3.318, 1.574, 5.594], [5.481, 2.404, 7.378], [0.76, 1.301, 11.946], [10.123, 0.175, 11.654], [8.514, 4.124, 5.98], [2.398, 0.684, 9.962], [6.064, 8.851, 5.228], [6.463, 3.74, 11.119], [7.104, 7.531, 12.132], [1.253, 4.799, 7.69], [3.08, 7.357, 11.477], [6.889, 2.478, 23.671], [9.462, 9.521, 21.301], [8.353, 2.475, 25.064], [11.015, 9.528, 19.937], [5.51, 7.689, 21.899], [1.635, 5.978, 23.674], [1.636, 9.482, 23.671], [1.638, 2.481, 23.68], [9.611, 9.491, 23.473], [4.4, 7.732, 25.43], [8.298, 0.924, 21.097], [2.957, 7.833, 21.626], [2.297, 0.343, 18.013], [7.206, 4.224, 25.493], [4.363, 9.492, 23.474], [1.511, 0.813, 19.931], [0.58, 2.573, 20.018], [4.398, 4.23, 25.44], [5.776, 7.726, 23.964], [8.358, 5.975, 25.062], [3.214, 9.093, 19.403], [1.961, 7.731, 25.483], [9.614, 2.479, 23.481], [5.77, 0.728, 23.963], [6.695, 4.389, 19.888], [8.126, 9.358, 19.76], [3.798, 2.766, 16.846], [11.02, 0.731, 23.966], [5.515, 0.675, 21.788], [6.904, 7.701, 20.244], [4.181, 9.432, 21.412], [7.211, 7.726, 25.489], [4.164, 5.988, 21.373], [6.699, 0.443, 19.835], [8.358, 9.48, 25.06], [4.417, 2.455, 21.291], [10.75, 0.749, 21.805], [2.786, 6.072, 19.903], [3.108, 5.978, 25.06], [6.885, 9.477, 23.674], [3.106, 2.479, 25.068], [9.646, 4.23, 25.437], [3.038, 4.081, 21.457], [1.954, 0.728, 25.492], [3.014, 0.678, 21.246], [3.04, 7.264, 15.365], [8.935, 2.734, 16.258], [8.212, 4.123, 21.386], [9.645, 0.728, 25.438], [10.768, 7.751, 21.783], [6.085, 2.395, 20.033], [9.356, 5.959, 21.374], [7.203, 0.728, 25.489], [4.908, 2.754, 14.359], [4.396, 0.731, 25.436], [1.957, 4.232, 25.495], [11.023, 7.731, 23.961], [9.494, 2.535, 21.381], [1.547, 7.684, 20.133], [11.022, 4.228, 23.969], [8.284, 7.736, 21.707], [9.613, 5.981, 23.477], [9.65, 7.732, 25.43], [4.365, 5.976, 23.477], [3.107, 9.483, 25.058], [4.363, 2.483, 23.482], [5.77, 4.224, 23.968], [10.748, 4.295, 21.852], [6.887, 5.974, 23.678], [1.555, 4.434, 20.156], [7.772, 6.31, 15.614], [10.789, 6.009, 19.94], [2.224, 3.064, 14.63], [10.695, 6.762, 15.326], [5.59, 6.11, 19.98], [9.519, 6.539, 17.588], [10.259, 1.053, 18.014], [7.824, 6.267, 17.271], [3.268, 2.329, 19.404], [3.692, 5.209, 14.023], [6.882, 7.568, 17.924], [1.53, 9.128, 15.688], [7.457, 0.924, 17.87], [3.542, 3.394, 18.283], [8.696, 3.058, 19.093], [5.641, 9.284, 20.062], [2.206, 4.12, 18.168], [3.715, 3.6, 15.141], [7.162, 4.712, 17.745], [3.712, 9.029, 16.934], [4.236, 5.202, 16.247], [9.482, 8.96, 16.604], [8.07, 6.025, 19.781], [5.514, 4.241, 21.75], [10.801, 7.931, 16.517], [3.063, 8.869, 15.483], [5.486, 6.99, 14.791], [4.827, 0.305, 18.338], [4.258, 6.263, 15.084], [1.285, 7.628, 17.93], [3.568, 10.019, 18.175], [8.854, 1.959, 17.735], [3.688, 9.634, 14.427], [4.75, 4.138, 18.736]]}, "run_times": ["melt and quench of 2 cells with the learned potential PET-MAD, 64 runs (176 atoms): 3,109 to 8,227 s each on 4 vCPUs (AMD EPYC, Intel Xeon).", "r²SCAN relaxation, 126 runs (176 atoms): 161 to 2,006 s each on 16 vCPUs (AMD EPYC, Intel Xeon).", "HSE06 single point, 3 runs (176 atoms): 823 to 1,023 s each on 16 vCPUs (AMD EPYC)."]}